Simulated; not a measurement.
{"formula": "Ag3Cu4F12", "space_group": "I4/mmm", "property": "relaxed structure and formation energy", "method": {"name": "r²SCAN", "program": "dft", "known_error": "On oxides and halides in our tests, it missed measured formation enthalpies by 0.07 eV per atom and volumes by 1% on average. Its competing phases and elements may have used any of our builds. Put on one zero, their energies agreed within 0.13 meV per atom in nine of ten, but about one magnetic run in fifty ended in another state."}, "notes": ["The hull is built from a list of measured and predicted phases of these elements, in the same method. Most of those were relaxed by a learned potential and then loosely by DFT, which in a few left the potential's cell as it was.", "In our tests the cohesive energies of 22 transition metals missed by 0.4 eV per atom on average, and a compound carries its elements' errors in proportion.", "The states at the Fermi level are averaged over about 0.1 eV.", "A label such as Ag1 counts that element's sites, in the structure's order.", "The formation energy is relative to fcc Ag, fcc Cu and F₂ molecules.", "Without a U, r²SCAN can turn an insulating oxide or halide with moments into a metal.", "r²SCAN can give a metal moments that are too large, or that the real one lacks, and can choose the wrong order."], "caution": "Some of these results are doubtful; see the notes after them.", "values": {"formation_energy_eV_per_atom": -1.609, "energy_above_hull_meV_per_atom": 20, "cohesive_energy_eV_per_atom": 3.44, "band_gap_eV": 0.0, "states_at_fermi_level_per_eV_per_atom": 0.16, "unenhanced_sommerfeld_coefficient_mJ_per_K2_per_mol_of_atoms": 0.38, "density_g_per_cm3": 5.72, "volume_Å3_per_atom": 12.32, "magnetic_order": "antiferromagnetic", "kind_of_order_is_decided_in_this_method": false, "net_moment_μB_per_formula_unit": 0.0, "dimensions_of_bonding": 3, "is_polar": false, "nearest_neighbours_Å": {"Cu–F": 1.9, "Ag–F": 2.48}, "neighbours": {"Ag1": "8 F at 2.57 Å [AgF₈ cube]", "Ag2": "12 F (4 at 2.48, 4 at 2.82 and 4 at 2.90 Å)", "Cu": "6 F (2 at 1.90 and 4 at 2.00 Å) [CuF₆ octahedron]", "F1": "2 Cu at 1.90 Å (158° apart) and 2 Ag at 2.82 Å", "F2": "2 Cu at 2.00 Å (162° apart) and 3 Ag (1 at 2.48, 1 at 2.57 and 1 at 2.90 Å)"}, "shortest_distances_of_other_pairs_Å": {"Ag–Cu": 3.36, "Ag–Ag": 3.73, "Cu–Cu": 3.73}, "lowest_mixture_of_other_formulas": [{"formula": "Ag3CuF6", "space_group": "P2_1/c", "share_of_atoms": 0.526, "formation_energy_eV_per_atom": -1.444, "structure_is_from": "OQMD"}, {"formula": "CuF2", "space_group": "P2_1/c", "share_of_atoms": 0.474, "formation_energy_eV_per_atom": -1.833, "structure_is_from": "the Materials Project"}], "energy_above_that_mixture_meV_per_atom": 20}, "structure": {"cell": {"a": 7.919, "c": 7.463}, "sites": [["Ag", "2a", 0, 0, 0], ["Ag", "4c", 0, 0.5, 0], ["Cu", "8f", 0.25, 0.25, 0.25], ["F", "8h", 0.2826, 0.2826, 0], ["F", "16n", 0, 0.2569, 0.2097]], "relaxed_in": "r²SCAN", "before_relaxation": {"source": "a calculated one from the Alexandria database", "space_group": "Im-3", "cell": {"a": 7.932}, "sites": [["Ag", "6b", 0, 0.5, 0.5], ["Cu", "8c", 0.25, 0.25, 0.25], ["F", "24g", 0, 0.2126, 0.2919]]}}, "notes_on_the_results": {"notes": ["DFT reaches this structure both by itself and after a learned potential has taken the relaxation's first steps. No distortion of lower symmetry was looked for, except any that an order of spins or orbitals brings, so the crystal may be unstable against one.", "The crystal's relaxation began in space group Im-3 with 19 atoms in the primitive cell, and didn't keep that symmetry.", "Through its 8 F, Ag1 shares edges with 4 Ag and 8 Cu, and corners with 8 Ag. Through its 12 F, Ag2 shares faces with 2 Ag and 8 Cu, edges with 2 Ag, and corners with 8 Ag. Through its 6 F, Cu shares faces with 4 Ag, edges with 2 Ag, and corners with 6 Cu (Cu–F–Cu 158 to 162°).", "Another structure of this formula, one from Alexandria in space group Im-3, lies 6 meV per atom above the crystal.", "The magnetic order is undecided, since the states that were compared may fill their orbitals differently.", "Against the structure on which the magnetic orders were first compared, the lowest one's relaxation strains the crystal by up to 4.0% and shifts atoms by up to 0.41 Å."]}, "run_times": {"relaxation_and_ground_state": ["The learned potential PET-MAD, first guess at the structure, which DFT may not use (19 atoms): 12 s on 4 vCPUs (AMD EPYC).", "r²SCAN single point, 9 runs (19 atoms): from 7 s (5×5×5 k-mesh, light settings) to 19 s (32 k-points, spin-polarised) on 4 vCPUs (AMD EPYC), summing to 2.1 min.", "r²SCAN single point, 18 runs (spin-polarised): from 7 s (19 atoms, 5×5×5 k-mesh, light settings) to 56 s (38 atoms, 108 k-points, light settings) on 16 vCPUs, summing to 5.1 min.", "r²SCAN relaxation, 7 runs (spin-polarised): from 10 s (19 atoms, 4×4×4 k-mesh, 4 steps) to 2.6 min (38 atoms, 96 k-points, 14 steps) on 16 vCPUs, summing to 11 min.", "r²SCAN single point with band energies (38 atoms, 256 k-points, bands at 91 k-points, spin-polarised): 1.8 min on 16 vCPUs (AMD EPYC).", "Together these used 5.0 vCPU-hours."]}}